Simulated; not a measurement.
{"formula": "CaFe2O4", "space_group": "Pnma", "property": "refractive index and optical absorption", "method": {"name": "r²SCAN+U by independent particles, moved to HSE06's gap, without excitons, local fields, phonons or spin–orbit coupling", "program": "dft", "known_error": "We have no test on magnets, and in our tests on 54 other crystals with direct gaps over 1.2 eV, it missed the refractive index measured below the gap by 3% on average."}, "notes": ["In a magnet one shift for all transitions is crude, and those within an ion's own shell, which colour many such crystals, are missing.", "The onsets share the error of HSE06's gap. In our tests on 44 magnetic insulators of 3d metals, HSE06 missed the measured gap, mostly an edge of absorption, by 0.7 eV on average, and was usually too wide.", "Coordinates of k are in the reciprocal axes of the conventional cell.", "The remaining notes are on the crystal's structure and ground state.", "In our tests on oxides, the gap in r²SCAN with a U missed measured ones by 0.5 eV on average, and was about as often too wide as too narrow.", "r²SCAN+U can choose the wrong magnetic order, or give one to a crystal that really has none."], "values": {"refractive_index_at_long_wavelengths": 2.2, "electronic_permittivity": 4.82, "refractive_index_at_589_nm": 2.3, "refractive_index_at_589_nm_by_polarisation": {"along a": 2.26, "along b": 2.33, "along c": 2.32}, "birefringence_at_long_wavelengths": 0.057, "birefringence_at_589_nm": 0.065, "abbe_number": 14, "onset_of_direct_absorption_at_1_per_μm_eV": 3.1, "onset_above_band_gap_eV": 0.32, "onset_of_direct_absorption_at_10_per_μm_eV": 3.48, "direct_absorption_at_589_nm_per_μm": 0, "efficiency_of_an_ideal_solar_cell_0.5_μm_thick_by_direct_absorption_percent": 3.9}, "structure": {"cell": {"a": 9.228, "b": 3.021, "c": 10.714}, "sites": [["Ca", "4c", 0.2437, 0.25, 0.1545], ["Fe", "4c", 0.0664, 0.25, 0.3877], ["Fe", "4c", 0.082, 0.25, 0.895], ["O", "4c", 0.0822, 0.25, 0.5737], ["O", "4c", 0.2927, 0.25, 0.8367], ["O", "4c", 0.3803, 0.25, 0.5244], ["O", "4c", 0.4759, 0.25, 0.2825]], "relaxed_in": "r²SCAN+U (U = 2.5 eV on Fe)", "starting_structure": "a calculated one from the Materials Project"}, "ground_state": {"method": "r²SCAN+U", "program": "dft", "energy_above_hull_meV_per_atom": 0, "magnetic_order": "ferrimagnetic"}, "notes_on_the_results": {"notes": ["Every transition is moved up by 0.90 eV, which makes the least direct gap 2.80 eV, as in HSE06. That is also its band gap, to within 0.02 eV.", "The transition across r²SCAN+U's least direct gap, at a point near k = (0, 0, 0.39), is weak: its Kane energy 2|p|²/m is 0.02 eV, as a mean over polarisations (0.00 along a, 0.05 along b and 0.00 along c). Several states lie at each end, and the Kane energy is summed over those at one end. The first transition at that point whose mean Kane energy is 1 eV or more lies 1.47 eV higher.", "Direct absorption that is under 1 per μm, but can still matter in a thick piece, begins at the least direct gap of 2.80 eV.", "Some polarisation reaches 1 per μm at 2.88 eV, and at 3.11 eV all of them do, a spread of 0.23 eV. By axis, it is first reached at 3.10 eV along a, 2.88 eV along b and 3.11 eV along c. In between, the strongest absorption falls back to 0.80 per μm, at 3.02 eV.", "Up to 10 eV, the mean ε₂, smoothed, has peaks of 6.0 at 5.0 eV and 3.0 at 8.5 eV.", "Sunlight (AM1.5G) offers 3.2 mA/cm² above the band gap of 2.78 eV, of which a film 500 nm thick on a mirror, with no reflection at its front, absorbs 1.7. With only the radiative loss of a perfect absorber with that gap, a film's efficiency would be 3.9%.", "The remaining notes are on the crystal's structure and ground state.", "Its opposed Fe moments are equal, as in an antiferromagnet, and it counts as ferrimagnetic only because no symmetry relates their sites."]}, "run_times": {"this_property": ["HSE06 single point with band energies (28 atoms, 24 k-points, bands at 7 k-points, spin-polarised): 87 s on 16 vCPUs (AMD EPYC).", "r²SCAN+U single point with independent-particle optics, 2 runs (28 atoms, 132 k-points, spin-polarised): 51 s (1 k-point for the optics, 98 empty bands) and 19 min (131 empty bands) on 16 vCPUs (AMD EPYC).", "Together these used 5.6 vCPU-hours."]}}